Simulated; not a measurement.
{"formula": "ZnWO4", "space_group": "P2/c", "property": "the band gap in LAK, TASK, mTASK or HLE17, semilocal stand-ins for a hybrid", "method": {"name": "a meta-GGA made for gaps, starting from the crystal as relaxed in r²SCAN", "program": "VASP 6.6.1", "settings": {"functional": "TASK"}, "run_in": "TASK", "in_general": "Each meta-GGA is self-consistent on the ground state's structure and magnetic order, without spin–orbit coupling. In our tests against measured gaps, mean errors for s–p semiconductors and wide-gap insulators were: TASK +0.1 and −0.5 eV, mTASK +0.4 and +0.5, LAK −0.2 and −2.4, HLE17 −0.3 and −1.7, and r²SCAN −0.6 and −2.5. All were low for oxides with empty d shells, and TASK averaged −0.7 in oxides and fluorides. VASP gives the levels, and our own scripts find the band edges. Any check in GPAW calls Libxc through a wrapper of our own for LAK and HLE17, and makes some of its PAW files afresh."}, "structure": {"cell": {"a": 4.675, "b": 5.725, "c": 4.912, "beta": 90.57}, "sites": [["Zn", "2e", 0, 0.1797, 0.25], ["W", "2f", 0.5, 0.683, 0.25], ["O", "4g", 0.2438, 0.124, 0.5969], ["O", "4g", 0.2832, 0.394, 0.0635]], "relaxed_in": "r²SCAN", "starting_structure": "a measured one from the Crystallography Open Database"}, "values": {"band_gap_in_TASK_in_eV": 3.69, "excess_of_the_least_direct_gap_over_the_band_gap_in_TASK_in_eV": 0.06}, "notes_on_the_results": {"notes": ["Band gap in TASK, by VASP, on the structure that r²SCAN gave: 3.69 eV, indirect, from a point near k = (0.24, 0.5, 0.39) to the zone-boundary point k = (0, 0.5, 0). The least direct gap is 3.75 eV, at the zone-boundary point k = (0, 0.5, 0). Here k is in the reciprocal axes of the conventional cell.", "Band gap in r²SCAN itself, by our DFT code in the ground state: 3.29 eV, indirect, from a point near k = (0.01, 0.17, 0.28) to the zone-boundary point k = (0, 0.5, 0)."]}, "run_times": {"this_calculation": ["VASP, TASK ground state and band-edge search (12 atoms, 72 k-points): 4.5 min on 16 vCPUs (AMD EPYC)."]}}